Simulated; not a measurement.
{"material": "amorphous SiO₂/largely crystalline HfO₂ with an oxide layer of 50% Nb and 50% Sn", "family": "dipole layers between amorphous silica and largely crystalline hafnia", "design": {"dopant": "Sn", "codopant": "Nb", "share": 50}, "added_cations_1e14_per_cm2": {"Nb": 3.63, "Sn": 3.63}, "method": "Learned potentials made this structure. NEP89 quenched the two films, and PET-MAD relaxed them, and then, with every mass set to 25 u, melted the middle of the stack at 5000 K, held it at 3200 K for 4.5 ps, cooled it to 1400 K in 9 ps and then to 100 K, and relaxed it. r²SCAN at 500 eV (PAW, Γ point, dipole correction) then relaxed it for up to 12 steps, towards 0.12 eV/Å. Atoms tagged 0 stayed where the potentials put them, and those tagged 2 moved as one body. The undoped stacks' and crystalline oxides' values were calculated beforehand in the DFT code, with the same PAW files. A threshold shift is the vacuum step of a blank, which is the same stack with a layer of HfO₂, less this stack's.", "check_against_measurements": "This method missed its check: for six elements, differences between mean shifts were 0.32 V off, where 0.25 was allowed and predicting no change gives 0.44. That supports a large change's direction, and not its size. The other quantities are unchecked. No measured shift was compared for Nb. No measured shift was compared for Sn.", "limits": "There is no silicon channel, gate metal or fixed charge, and the layer was put at the interface by hand. The potentials have no explicit long-range electrostatics. PET-MAD's energies favour large dipoles more than r²SCAN's do, so it probably exaggerates differences between layers. The slab's free faces can set its gap. The melt's height is fixed by an assumed volume for each oxide, which the added thickness mostly repeats.", "note": "This is one small glass. Its step scatters from glass to glass by 0.6 to 1.2 V, depending on the layer, so only the mean of many is a prediction. A state's shares are as the DFT code divides it among the atoms, and another division would give other shares.", "zero_of_the_shifts": "The blank only adds HfO₂ to HfO₂, which should shift nothing, yet its vacuum step lies 0.26 ± 0.05 V from that of the stack with no layer, for an unknown cause. So the zero of these shifts is unsure by about that much, and those from the blank were mostly more negative than the measured ones. This layer's mean shift is negative from the blank and positive from the stack with no layer, so the calculation doesn't show which way it moves a threshold.", "threshold_shift_of_all_cells_V": {"mean": -0.095, "standard_error": 0.073, "cells": 119, "mean_from_the_stack_with_no_layer": 0.182}, "r2SCAN": {"vacuum_step_hafnia_less_silica_eV": -2.422, "slab_gap_eV": 1.518, "highest_filled_state_shares": {"O": 0.94, "Si": 0.06, "Hf": 0.0, "Nb": 0.0, "Sn": 0.0}, "lowest_empty_state_shares": {"O": 0.49, "Si": 0.0, "Hf": 0.16, "Nb": 0.11, "Sn": 0.24}, "threshold_shift_V": 0.72, "largest_force_left_eV_per_angstrom": 0.14, "dopants": {"Nb": {"effective_coordination_number": 4.39, "oxygen_bond_angstrom": 1.896, "share_of_its_oxygens_on_Si": 0.29, "share_of_its_oxygens_on_Hf": 0.47}, "Sn": {"effective_coordination_number": 5.61, "oxygen_bond_angstrom": 2.067, "share_of_its_oxygens_on_Si": 0.09, "share_of_its_oxygens_on_Hf": 0.91}}, "Si_O_Si_bridges": 43, "oxygens_on_one_Si": 10, "O_O_bonds": 0}, "structure_from_the_learned_potentials": {"cell_angstrom": [10.5, 10.5, 29.0], "elements": "O O O O O Si Si Si Si O Si Si O O O O O O O O Si Si O O Si Si O O O O Si O O Si Si O O Si O O Si Si Si Si O Si O O O O O O Si Si O O O Si O O O O O Si O O O O O Si O O Hf O Hf Hf Hf Hf O O O O O O O O O O O Hf O O O O O O O O O O O O O O Hf Hf Hf O O O O O Hf Hf Hf O O O O O Hf Hf Hf Hf Hf Hf O Hf O Hf Hf O O O O O Hf Hf O O Hf O O O Nb O Nb O Sn O O O O O Nb O O O O O O O Nb Sn O Sn O O Sn O", "tags": "01101001111001001110010101100011110000111111101110000111000000000011100122111121112121122122212112121221121221212121121212212222112211112122211211111111111111111111111111", "positions_angstrom": [[1.5, 6.109, 8.372], [0.21, 1.964, 11.258], [3.689, 1.136, 14.996], [9.453, 1.032, 5.045], [2.144, 8.677, 14.179], [4.208, 8.184, 6.05], [9.647, 2.476, 5.84], [0.732, 6.778, 11.646], [4.796, 6.654, 10.645], [3.884, 9.563, 10.549], [8.321, 4.339, 9.165], [3.072, 6.487, 8.238], [7.533, 4.379, 7.741], [1.473, 4.232, 14.104], [8.498, 3.562, 5.426], [2.8, 2.696, 7.364], [2.268, 1.545, 9.689], [8.651, 2.885, 9.783], [4.544, 9.536, 13.288], [9.347, 2.106, 7.403], [7.524, 4.675, 6.155], [2.361, 4.418, 12.758], [7.769, 8.031, 7.484], [1.643, 8.116, 11.655], [6.704, 9.218, 7.513], [10.489, 6.449, 8.667], [10.418, 6.714, 13.069], [3.265, 4.152, 5.28], [8.193, 6.123, 5.77], [9.105, 8.671, 5.244], [1.814, 1.761, 11.232], [2.542, 3.02, 11.948], [9.322, 0.461, 9.529], [6.347, 4.643, 11.425], [9.963, 10.041, 5.556], [0.976, 9.902, 5.037], [5.645, 8.907, 6.328], [2.952, 1.328, 8.228], [5.871, 0.694, 10.804], [6.074, 0.548, 16.4], [9.966, 6.506, 14.613], [4.896, 6.14, 13.374], [9.265, 1.66, 10.619], [6.671, 1.525, 11.934], [1.678, 5.453, 11.701], [2.338, 2.895, 5.807], [6.37, 3.076, 11.749], [3.489, 6.838, 9.733], [6.181, 7.299, 10.347], [3.351, 7.867, 7.403], [0.69, 3.065, 5.675], [9.98, 10.101, 7.178], [4.397, 5.188, 5.918], [5.053, 10.337, 9.705], [5.918, 9.266, 8.913], [3.737, 4.97, 13.486], [5.934, 4.643, 5.715], [2.359, 10.478, 5.652], [3.961, 5.355, 7.486], [3.424, 9.337, 5.23], [2.252, 0.192, 7.284], [2.692, 1.472, 5.057], [4.458, 0.77, 8.492], [8.807, 7.499, 6.377], [10.143, 7.243, 7.24], [4.354, 6.725, 5.303], [10.411, 6.973, 10.239], [9.686, 5.067, 8.755], [7.564, 5.019, 10.422], [9.003, 0.622, 7.96], [7.481, 0.161, 7.53], [2.194, 0.427, 12.115], [3.964, 5.026, 23.534], [5.114, 3.275, 23.959], [8.061, 8.689, 19.788], [8.019, 4.875, 19.815], [2.053, 4.767, 15.919], [2.976, 1.569, 19.847], [10.364, 3.284, 23.963], [1.577, 8.335, 17.862], [1.48, 6.771, 20.17], [9.333, 10.403, 19.763], [2.672, 3.282, 23.91], [9.346, 1.933, 18.11], [5.435, 5.026, 22.145], [1.748, 5.054, 18.166], [9.164, 10.202, 16.683], [5.434, 8.528, 22.143], [10.361, 10.283, 23.958], [5.471, 10.31, 18.469], [7.919, 10.282, 23.909], [7.961, 8.531, 21.951], [5.436, 1.529, 22.14], [6.765, 10.285, 20.25], [2.67, 10.279, 23.906], [1.575, 9.952, 20.056], [1.598, 3.333, 20.274], [2.714, 1.534, 21.951], [4.508, 8.448, 18.309], [2.712, 8.533, 21.946], [9.419, 7.948, 15.15], [5.112, 10.278, 23.956], [5.109, 6.776, 23.958], [9.379, 3.293, 20.17], [7.954, 1.385, 16.741], [1.3, 10.284, 22.433], [5.188, 3.537, 17.884], [7.963, 5.03, 21.954], [10.36, 6.78, 23.959], [1.426, 1.485, 18.517], [7.918, 6.784, 23.909], [5.156, 6.898, 14.743], [6.553, 3.278, 22.433], [8.156, 1.67, 19.891], [1.303, 3.284, 22.435], [4.078, 3.299, 19.653], [4.035, 1.32, 17.983], [7.964, 1.534, 21.952], [6.816, 3.308, 20.373], [7.922, 3.282, 23.91], [3.113, 5.185, 19.852], [3.962, 8.527, 23.532], [9.213, 8.531, 23.537], [0.317, 3.353, 18.657], [6.549, 6.778, 22.434], [9.216, 5.03, 23.538], [2.668, 6.783, 23.902], [3.968, 1.528, 23.534], [4.127, 10.361, 20.068], [0.325, 10.08, 18.349], [6.551, 10.279, 22.433], [0.184, 8.533, 22.147], [7.192, 4.335, 18.035], [4.541, 5.416, 18.31], [3.016, 6.686, 16.265], [9.639, 8.176, 18.546], [9.216, 1.533, 23.538], [5.035, 6.755, 16.752], [0.186, 1.537, 22.147], [2.713, 5.028, 21.949], [1.298, 6.782, 22.43], [0.502, 6.178, 15.886], [8.797, 5.41, 14.653], [0.184, 5.032, 22.145], [2.512, 8.614, 15.925], [7.361, 6.795, 20.145], [5.211, 0.13, 14.673], [4.918, 5.002, 10.744], [2.518, 1.676, 16.566], [8.261, 1.246, 11.814], [5.6, 4.781, 16.161], [7.212, 6.882, 16.672], [7.916, 2.944, 15.665], [4.262, 7.134, 12.193], [8.023, 8.638, 16.187], [1.604, 10.359, 16.533], [4.05, 6.801, 20.451], [7.12, 9.115, 18.012], [0.986, 3.106, 16.586], [6.296, 5.463, 12.85], [6.73, 1.67, 18.399], [9.675, 5.207, 18.546], [3.027, 9.238, 12.199], [3.149, 8.491, 19.904], [4.244, 9.143, 15.939], [7.578, 4.864, 16.062], [6.919, 9.227, 14.935], [3.536, 3.459, 16.6], [0.5, 6.69, 18.35], [6.223, 1.141, 13.454]]}, "structure_after_r2SCAN": {"cell_angstrom": [10.5, 10.5, 29.0], "elements": "O O O O O Si Si Si Si O Si Si O O O O O O O O Si Si O O Si Si O O O O Si O O Si Si O O Si O O Si Si Si Si O Si O O O O O O Si Si O O O Si O O O O O Si O O O O O Si O O Hf O Hf Hf Hf Hf O O O O O O O O O O O Hf O O O O O O O O O O O O O O Hf Hf Hf O O O O O Hf Hf Hf O O O O O Hf Hf Hf Hf Hf Hf O Hf O Hf Hf O O O O O Hf Hf O O Hf O O O Nb O Nb O Sn O O O O O Nb O O O O O O O Nb Sn O Sn O O Sn O", "tags": "01101001111001001110010101100011110000111111101110000111000000000011100122111121112121122122212112121221121221212121121212212222112211112122211211111111111111111111111111", "positions_angstrom": [[1.5, 6.109, 8.372], [0.179, 2.05, 11.223], [3.294, 1.387, 14.573], [9.453, 1.032, 5.045], [2.064, 8.668, 14.042], [4.208, 8.184, 6.05], [9.647, 2.476, 5.84], [0.651, 6.813, 11.48], [4.741, 6.701, 10.676], [3.913, 9.603, 10.512], [8.324, 4.362, 9.155], [3.072, 6.487, 8.238], [7.533, 4.379, 7.741], [1.182, 4.318, 13.866], [8.498, 3.562, 5.426], [2.8, 2.696, 7.364], [2.248, 1.565, 9.666], [8.59, 2.9, 9.766], [4.408, 9.574, 13.208], [9.347, 2.106, 7.403], [7.524, 4.675, 6.155], [2.197, 4.481, 12.618], [7.769, 8.031, 7.484], [1.544, 8.163, 11.477], [6.704, 9.218, 7.513], [10.474, 6.412, 8.609], [10.354, 6.734, 12.888], [3.265, 4.152, 5.28], [8.193, 6.123, 5.77], [9.105, 8.671, 5.244], [1.772, 1.804, 11.186], [2.514, 3.066, 11.893], [9.312, 0.486, 9.537], [6.328, 4.875, 11.369], [9.963, 10.041, 5.556], [0.976, 9.902, 5.037], [5.645, 8.907, 6.328], [2.952, 1.328, 8.228], [5.909, 0.816, 10.681], [5.745, 0.89, 16.022], [9.807, 6.563, 14.385], [4.691, 6.229, 13.369], [9.234, 1.701, 10.607], [6.648, 1.717, 11.797], [1.615, 5.497, 11.498], [2.338, 2.895, 5.807], [6.425, 3.271, 11.629], [3.513, 6.939, 9.693], [6.193, 7.203, 10.679], [3.351, 7.867, 7.403], [0.69, 3.065, 5.675], [9.98, 10.101, 7.178], [4.397, 5.188, 5.918], [5.1, 10.357, 9.67], [5.943, 9.225, 8.935], [3.453, 5.107, 13.552], [5.934, 4.643, 5.715], [2.359, 10.478, 5.652], [3.961, 5.355, 7.486], [3.424, 9.337, 5.23], [2.252, 0.192, 7.284], [2.692, 1.472, 5.057], [4.458, 0.77, 8.492], [8.807, 7.499, 6.377], [10.143, 7.243, 7.24], [4.354, 6.725, 5.303], [10.281, 7.002, 10.128], [9.728, 5.0, 8.708], [7.599, 5.123, 10.379], [9.003, 0.622, 7.96], [7.481, 0.161, 7.53], [2.112, 0.446, 12.037], [3.575, 5.078, 23.102], [4.725, 3.327, 23.527], [7.695, 8.76, 19.357], [7.688, 4.932, 19.364], [1.929, 4.905, 15.612], [2.627, 1.58, 19.45], [9.975, 3.336, 23.531], [1.371, 8.457, 17.656], [1.091, 6.85, 19.788], [8.958, 10.449, 19.38], [2.283, 3.334, 23.478], [9.087, 1.944, 17.722], [5.046, 5.078, 21.713], [1.488, 5.148, 17.823], [8.936, 10.254, 16.333], [5.045, 8.58, 21.711], [9.972, 10.335, 23.526], [5.075, 10.306, 17.922], [7.53, 10.334, 23.476], [7.572, 8.583, 21.519], [5.046, 1.581, 21.708], [6.367, 10.29, 19.823], [2.28, 10.331, 23.474], [1.172, 10.116, 19.744], [1.246, 3.386, 19.861], [2.324, 1.586, 21.519], [4.281, 8.338, 17.962], [2.323, 8.585, 21.514], [9.147, 7.99, 14.752], [4.722, 10.33, 23.524], [4.72, 6.828, 23.526], [9.024, 3.359, 19.756], [7.71, 1.433, 16.306], [0.911, 10.336, 22.001], [4.958, 3.448, 17.587], [7.574, 5.082, 21.521], [9.971, 6.832, 23.527], [1.126, 1.569, 18.098], [7.528, 6.836, 23.477], [4.916, 7.099, 14.677], [6.164, 3.33, 22.001], [7.83, 1.724, 19.477], [0.914, 3.336, 22.003], [3.752, 3.279, 19.338], [3.739, 1.427, 17.601], [7.575, 1.586, 21.52], [6.44, 3.381, 19.916], [7.532, 3.334, 23.478], [2.819, 5.175, 19.468], [3.573, 8.579, 23.099], [8.823, 8.583, 23.104], [-0.012, 3.445, 18.251], [6.16, 6.83, 22.002], [8.826, 5.082, 23.105], [2.279, 6.835, 23.47], [3.578, 1.58, 23.102], [3.716, 10.316, 19.528], [-0.032, 10.206, 17.978], [6.162, 10.331, 22.001], [-0.205, 8.585, 21.714], [6.996, 4.278, 17.584], [4.4, 5.344, 18.096], [2.864, 6.793, 16.126], [9.333, 8.261, 18.091], [8.827, 1.585, 23.106], [4.901, 6.731, 16.669], [-0.204, 1.589, 21.715], [2.324, 5.08, 21.517], [0.909, 6.834, 21.998], [0.341, 6.368, 15.691], [8.741, 5.378, 14.437], [-0.206, 5.084, 21.712], [2.418, 8.728, 15.776], [7.022, 6.854, 19.675], [4.881, 0.431, 14.377], [4.817, 5.042, 10.764], [2.172, 1.788, 16.189], [8.224, 1.333, 11.817], [5.325, 4.754, 15.833], [7.027, 6.886, 16.337], [7.735, 2.96, 15.203], [4.043, 7.174, 12.169], [7.794, 8.683, 15.833], [1.332, 10.422, 16.202], [3.654, 6.848, 20.058], [6.795, 9.203, 17.56], [0.708, 3.249, 16.233], [6.105, 5.485, 12.94], [6.454, 1.679, 18.012], [9.39, 5.291, 18.169], [2.933, 9.247, 12.056], [2.729, 8.499, 19.48], [4.017, 9.626, 15.892], [7.278, 4.859, 15.581], [6.708, 9.499, 14.716], [3.254, 3.538, 16.352], [0.203, 6.771, 17.925], [6.008, 1.376, 13.252]]}, "run_times": ["melt and quench of 2 cells with the learned potential PET-MAD, 64 runs (170 atoms): 2,131 to 8,545 s each on 4 vCPUs (AMD EPYC, Intel Xeon).", "r²SCAN relaxation, 128 runs (170 atoms): 104 to 881 s each on 16 vCPUs (AMD EPYC, Intel Xeon).", "HSE06 single point, 3 runs (170 atoms): 659 to 1,040 s each on 16 vCPUs (AMD EPYC, Intel Xeon)."]}